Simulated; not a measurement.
{"formula": "Ti5Mn4Sn", "space_group": "P4/mmm", "property": "magnetocrystalline anisotropy and orbital moments", "method": {"name": "r²SCAN with spin–orbit coupling, in the projected form, by second variation, summed by tetrahedra", "program": "dft", "known_error": "On 20 ferromagnetic metals in our tests, given their measured structures and orders, it had the measured easy direction for 16 and the anisotropy constant within a factor of two for 10, but another order can reverse its sign. r²SCAN has no unique form for spins that can tilt. On 60 random magnets with small cells, in the DFT code but with smearing, older PAW data and coarser k-meshes, the spin–orbit part in its multicollinear form, which we trust less, differed from the projected form's by a median of 21%, and had the other sign for 6. In the projected form, second variation came within 10% of self-consistent runs for 56 of the 58 of those that had both."}, "notes": ["The anisotropy is for 0 K, and includes the dipolar energy. We haven't tested the orbital moments against measurements.", "The remaining notes are on the crystal's structure and ground state.", "r²SCAN can give a metal moments that are too large, or that the real one lacks, and can choose the wrong order.", "r²SCAN's large moments on Mn made several metals' volumes over 5% too large in our tests."], "caution": "The crystal's structure or ground state is in some doubt; see the notes after the results.", "values": {"anisotropy_constant_MJ_per_m3": -0.062, "anisotropy_energy_meV_per_magnetic_atom": -0.015, "easy_plane_at_right_angles_to": "c", "direction_is_clear_of_the_k_point_error": true, "orbital_moments_μB": {"spins along c": {"Ti1": -0.013, "Ti2": -0.012, "Ti3": -0.02, "Mn1": 0.008, "Mn2": 0.008}, "spins along a": {"Ti1": -0.012, "Ti2": -0.013, "Ti3": -0.017, "Mn1": 0.007, "Mn2": 0.01}}}, "structure": {"cell": {"a": 3.189, "c": 15.46}, "sites": [["Ti", "1a", 0, 0, 0], ["Ti", "2g", 0, 0, 0.1973], ["Ti", "2g", 0, 0, 0.3812], ["Mn", "2h", 0.5, 0.5, 0.0972], ["Mn", "2h", 0.5, 0.5, 0.294], ["Sn", "1d", 0.5, 0.5, 0.5]], "relaxed_in": "r²SCAN", "starting_structure": "a calculated one from the Alexandria database"}, "ground_state": {"method": "r²SCAN", "program": "dft", "energy_above_hull_meV_per_atom": null, "magnetic_order": "antiferromagnetic", "kind_of_order_is_decided_in_this_method": false}, "notes_on_the_results": {"notes": ["In the calculated order, spins are parallel out to 6.05 Å, and opposed in 1/5 of the Mn2–Mn2 pairs at 6.38 Å and in none of the Mn1–Mn1 pairs at 6.38 Å. An element's sites are numbered as they come in the structure. The real crystal's pattern can be another.", "Spin–orbit coupling is added to the collinear state by second variation. In r²SCAN the spin moments within atomic spheres are Ti1 ±1.11, Ti2 ±1.06, Ti3 ±0.93, Mn1 ±3.11, Mn2 ±2.71 μB. The magnetic atoms are taken to be those of Mn1 and Mn2.", "The spins lie in the plane at right angles to c. Along c they cost 0.0153 meV per magnetic atom more, so K = −0.062 MJ/m³, to within about 0.014 from the k-points and how they are summed.", "In meV per magnetic atom, the energy along a less that along c is made of −0.0073 from spin–orbit coupling in second variation with smearing, −0.0005 from removing the smearing and −0.0075 from the dipolar fields between the atoms (without a sample's shape). Half the change in each element's spin–orbit energy is Ti −0.0081, Mn −0.0068, Sn +0.0072. That splits what two elements cause together equally between them, and would add up to the first part if second order were exact.", "Orbital moments are means over a site's atoms, projected on orthogonalised (Löwdin) atomic orbitals, in second variation, and positive where parallel to the atom's spin.", "The dipolar part is summed over the spin density of the run without spin–orbit coupling. It leaves out each atom's field on itself, taking an atom to be all the points that lie nearest to it. With touching spheres as the atoms, it would be −0.0071 meV per magnetic atom, in place of −0.0075.", "In its projected form, r²SCAN sees the spin density only along the direction that is being tested, so a tilt of the spins away from that direction has no exchange field.", "The finest k-mesh has 1,296 points. The directions' energies are summed on it by tetrahedra, which have no smearing but converge more slowly with the k-mesh. The density, the spin and orbital moments and the elements' shares have a Gaussian smearing of 0.1 eV. The PAW data and the cutoff, of 528 eV, are the defaults of the DFT code.", "The remaining notes are on the crystal's structure and ground state.", "The magnetic order is undecided, since the lowest states are too close to rank with confidence.", "The energy above the hull isn't given."]}, "run_times": {"this_property": ["r²SCAN single point (20 atoms, 162 k-points, spin-polarised): 23 s on 8 vCPUs (AMD EPYC).", "NumPy and SciPy, dipolar sum over the spin density: 4 s on 8 vCPUs (AMD EPYC).", "r²SCAN single point with force-theorem magnetic anisotropy, continued from the converged state, 2 runs (20 atoms, 162 k-points, spin-polarised): 97 s and 5.2 min (1,296-point k-mesh for the non-self-consistent bands) on 8 vCPUs (AMD EPYC).", "Together these used 58 vCPU-minutes."]}}